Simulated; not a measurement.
{"formula": "Ti3O5", "space_group": "Cmc2_1", "property": "band gap and magnetic moments under pressure", "method": {"name": "r²SCAN+U (U = 1.4 eV on Ti), from cells of slightly less and more volume with the shape and atoms relaxed, at 0 K", "program": "dft", "known_error": "In our tests of r²SCAN on nine mostly stiff crystals without moments, the gap's dE/d ln V was on average 1.0 eV from the measured one and its dE/dP 7 meV per GPa, though a soft crystal's error per GPa can be many times that, and those tests say nothing of a magnet's slopes."}, "notes": ["The remaining notes are on the crystal's structure and ground state.", "r²SCAN+U can choose the wrong magnetic order, or give one to a crystal that really has none.", "A U can give moments to a compound with one d electron that really has none, as it does the metal SrVO₃, and VO₂, whose ions really pair.", "With a U, an order of the d orbitals can distort a crystal far more than it really does."], "structure": {"cell": {"a": 3.784, "b": 9.983, "c": 10.021}, "sites": [["Ti", "4a", 0, 0.1309, 0], ["Ti", "4a", 0, 0.1354, 0.376], ["Ti", "4a", 0, 0.1947, 0.6881], ["O", "4a", 0, 0.0427, 0.5575], ["O", "4a", 0, 0.0556, 0.8215], ["O", "4a", 0, 0.2268, 0.1785], ["O", "4a", 0, 0.3122, 0.8702], ["O", "4a", 0, 0.3171, 0.5057]], "relaxed_in": "r²SCAN+U (U = 1.4 eV on Ti)", "starting_structure": "a calculated one from the Materials Project"}, "values": {"gap_slope_with_pressure_meV_per_GPa": -14.9, "gap_slope_with_log_volume_eV": 2.65, "least_direct_gap_slope_with_log_volume_eV": 2.55, "log_moment_slope_with_log_volume": 0.27, "hydrostatic_bulk_modulus_GPa": 178}, "ground_state": {"method": "r²SCAN+U", "program": "dft", "energy_above_hull_meV_per_atom": 0, "band_gap_eV": 0.59, "magnetic_order": "antiferromagnetic"}, "notes_on_the_results": {"notes": ["With 2% less and more volume (steps of 0.02 in ln V), and the shape and atoms relaxed, in the same magnetic order, the pressure changes by +3.70 and −3.43 GPa, which is a bulk modulus of 178 GPa. Each 1% of volume changes a by 0.26%, b by 0.37% and c by 0.37%.", "The r²SCAN+U gap changes by −51 meV when squeezed and by +55 meV when stretched, so dE/d ln V is 2.65 eV and dE/dP is −14.9 meV per GPa.", "The least direct gap changes by −54 meV when squeezed and by +48 meV when stretched, so its dE/d ln V is 2.55 eV and its dE/dP is −14.3 meV per GPa.", "The integral of the spin density's size, which is 0.26 μB per atom, changes by −0.57% when squeezed and by +0.53% when stretched, so d ln m/d ln V is 0.27.", "The remaining notes are on the crystal's structure and ground state.", "The crystal's relaxation began in space group Cmcm with 16 atoms in the primitive cell, and didn't keep that symmetry."]}, "run_times": {"this_property": ["r²SCAN+U relaxation in a fixed cell, 6 runs (32 atoms, 96 k-points, spin-polarised): from 4.0 min (3 steps) to 15 min (7 steps) on 16 vCPUs, summing to 55 min.", "r²SCAN+U single point with band energies, 3 runs (32 atoms, 96 k-points, bands at 20 k-points, spin-polarised): 2.2 to 2.9 min each on 16 vCPUs (AMD EPYC), summing to 7.7 min.", "Together these used 17 vCPU-hours."]}}